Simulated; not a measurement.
{"formula": "La3O3Se", "space_group": "R-3", "property": "orbital make-up of the electronic states", "method": {"name": "r²SCAN, with Löwdin's projections of the states", "program": "our DFT code", "known_error": "In our tests on 61 crystals, our DFT code and VASP agreed within 0.05 eV on a centre and 1 point on a share nine times in ten, but another choice of orbitals often changes a share by 10 to 60% of itself, and typically moves a centre by 0.1 eV, or by 0.3 for an early metal's d and 0.7 for a metal's p."}, "notes": ["Our DFT code projects the states on free atoms' orbitals, made orthogonal by Löwdin's method, and our own script averages over energy, so counts and shares are approximate.", "A shell's centre is the mean energy of the middle 80% of its filled states, over all its element's atoms, and its marks are the means around their 10% and 90% points. Its count includes its share of the bonds, so a formally empty shell has one too.", "What a shell has below the lowest energy that is counted, as in the 2s bands of N, O and F, is left out, so its count can be short.", "Energies are from the valence-band top, and states are counted down to −12 eV. A shell may have gaps between its marks, so its centre is a mean and needn't be a level. Weight in a distant band can pull a mark far out, and the centre too.", "The shares of the highest filled and the lowest empty state are means over any states that are degenerate with them. Those within 0.3 eV can differ, since a flatter band nearby can outweigh that state.", "The rest of the states lies in shells that aren't named, such as most elements' outer s, or in no orbital, as between the atoms. Most metals' empty p shells aren't projected on, so their neighbours' counts and shares take in part of that weight.", "The d shell of La is wide enough to take in part of the neighbours' states, so its weight in the filled states can be too high.", "The f shell of La is empty in the free atom, so its count is mixed in from other states, and its weight in the filled states depends much on the projection.", "r²SCAN puts the empty f levels of La too low, so their share of the lowest empty states can be too high.", "These states are calculated without spin–orbit coupling, which would split Se 4p."], "caution": "The crystal's structure or ground state is in some doubt; see the notes after the results.", "structure": {"cell": {"a": 7.055, "c": 21.387}, "sites": [["La", "18f", -0.0001, 0.331, 0.4043], ["O", "18f", 0.0001, 0.3335, 0.2915], ["Se", "6c", 0, 0, 0.1667]], "relaxed_in": "r²SCAN", "starting_structure": "a calculated one from the Alexandria database"}, "values": {"filled_shells": {"La 5d": {"electrons_per_atom": 1.3, "centre_eV": -4.7, "lower_mark_eV": -5.8, "upper_mark_eV": -0.9}, "La 4f": {"electrons_per_atom": 0.2, "centre_eV": -4.26, "lower_mark_eV": -5.4, "upper_mark_eV": -1.5}, "O 2p": {"electrons_per_atom": 4.7, "centre_eV": -5.01, "lower_mark_eV": -5.7, "upper_mark_eV": -4.0}, "Se 4p": {"electrons_per_atom": 4.6, "centre_eV": -3.67, "lower_mark_eV": -5.1, "upper_mark_eV": -3.1}}, "shares_within_0.3_eV_of_the_valence_band_top_percent": {"La 5d": 53, "La 4f": 7, "O 2p": 4, "Se 4p": 1, "the rest": 35}, "shares_within_0.3_eV_of_the_conduction_band_bottom_percent": {"La 5d": 63, "La 4f": 20, "O 2p": 7, "the rest": 10}, "shares_of_the_highest_filled_state_percent": {"La 5d": 51, "La 4f": 8, "O 2p": 5, "Se 4p": 1, "the rest": 35}, "shares_of_the_lowest_empty_state_percent": {"La 5d": 77, "La 4f": 11, "O 2p": 4, "the rest": 8}}, "ground_state": {"method": "r²SCAN", "program": "our DFT code", "energy_above_hull_meV_per_atom": 24, "magnetic_order": "none"}, "notes_on_the_results": {"notes": ["The remaining notes are on the crystal's structure and ground state.", "In r²SCAN, a gap as narrow as this crystal's is often half the real one, or less."]}, "run_times": {"this_property": ["Our DFT code, r²SCAN single point with density of states (14 atoms, 5×5×5 k-mesh, 10×10×10 k-mesh for the density of states): 32 s on 16 vCPUs (AMD EPYC)."]}}